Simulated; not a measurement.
{"formula": "SrFe12O19", "space_group": "P6_3/mmc", "property": "band gap", "method": {"name": "HSE06, without phonons or spin–orbit coupling", "program": "dft", "known_error": "In our tests on 44 magnetic insulators of 3d metals, HSE06 missed the measured gap, mostly an edge of absorption, by 0.7 eV on average, and was usually too wide."}, "notes": ["The least direct gap is taken within one spin.", "Excitations within a partly filled d shell can absorb light far below this gap.", "The remaining notes are on the crystal's structure and ground state.", "r²SCAN+U can choose the wrong magnetic order, or give one to a crystal that really has none."], "values": {"band_gap_eV": 2.65, "gap_type": "between opposite spins", "valence_top_at": "Γ", "conduction_bottom_at": "Γ", "least_direct_gap_eV": 3.04, "least_direct_gap_at": "Γ", "sizes_of_the_largest_moments_within_atomic_spheres_μB": {"Fe": 4.01, "O": 0.39}}, "measured": ["Measured: smallest direct gap 1.7 eV."], "structure": {"cell": {"a": 5.901, "c": 23.041}, "sites": [["Sr", "2c", "1/3", "2/3", 0.25], ["Fe", "2a", 0, 0, 0], ["Fe", "2b", 0, 0, 0.25], ["Fe", "4f", "1/3", "2/3", 0.5272], ["Fe", "4f", "1/3", "2/3", 0.6909], ["Fe", "12k", 0.1688, 0.3376, 0.1092], ["O", "4e", 0, 0, 0.1521], ["O", "4f", "1/3", "2/3", 0.0553], ["O", "6h", 0.8181, 0.6362, 0.25], ["O", "12k", 0.1569, 0.3138, 0.5526], ["O", "12k", 0.4957, 0.9914, 0.1514]], "relaxed_in": "r²SCAN+U (U = 2.5 eV on Fe)", "starting_structure": "a measured one from the Crystallography Open Database"}, "ground_state": {"method": "r²SCAN+U", "program": "dft", "energy_above_hull_meV_per_atom": 1, "band_gap_eV": 1.78, "magnetic_order": "ferrimagnetic"}, "notes_on_the_results": {"notes": ["The valence top is in the majority spin, and the conduction bottom in the other."]}, "run_times": {"this_property": ["HSE06 single point (64 atoms, 9 k-points, spin-polarised): 39 s on 32 vCPUs (AMD EPYC)."]}}